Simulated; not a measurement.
{"formula": "SrIn3", "space_group": "P6_3/mmc", "property": "surface energy and work function", "of": {"face": "(0 0 0 1)", "termination": "SrIn3, with SrIn3 at 2.53 Å beneath it as cut"}, "method": {"name": "r²SCAN on a slab", "program": "dft", "known_error": "In our r²SCAN tests, work functions were 0.2 eV too low on average and up to 0.7 (37 faces of 16 crystals), and five elements' mean surface energies within 21% of measurement; compounds' are untested."}, "notes": ["The surface stress is rough: in our test on one face of a metal, it went from 0.8 to 1.9 N/m with the mesh and the thickness.", "The cut breaks 13.1 In–In (3.15 Å) and 13.1 Sr–In (3.44 Å) bonds per nm², for the two new faces together.", "The slab is bare and stoichiometric. A learned potential (PET-OMat) chose its cut and starting positions, from which r²SCAN relaxed it. A reconstruction may have been missed, and no other thickness was tried.", "The remaining notes are on the crystal's structure and ground state.", "A real form can lie above another if it is made at high pressure or temperature. DFT can also misrank two forms, as r²SCAN puts rutile above anatase, and hcp Co above bcc."], "values": {"surface_energy_J_per_m2": 0.59, "work_function_eV": 3.26, "tensile_surface_stress_averaged_over_directions_N_per_m": 0.3, "outer_atoms_move_out_from_slab_middle_A": {"Sr": -0.06, "In": -0.07}}, "structure": {"cell": {"a": 7.264, "c": 5.065}, "sites": [["Sr", "2c", "1/3", "2/3", 0.25], ["In", "6h", 0.8518, 0.7036, 0.25]], "relaxed_in": "r²SCAN", "starting_structure": "a calculated one from the Materials Project", "slab": {"atoms": 24, "thickness_A": 15.2, "surface_cell": {"a": 7.26, "b": 7.26, "gamma": 120.0}}}, "ground_state": {"method": "r²SCAN", "program": "dft", "energy_above_hull_meV_per_atom": 57, "magnetic_order": "none"}, "notes_on_the_results": {"notes": ["The remaining notes are on the crystal's structure and ground state.", "Another structure of this formula, one from Alexandria in space group Cmcm, lies 19 meV per atom below the crystal."]}, "run_times": {"this_property": ["The learned potential PET-OMat, first guess at the structure, which DFT may not use (8 atoms): 12 s on 4 vCPUs (AMD EPYC).", "The learned potential PET-OMat, screening and relaxations of candidate slabs, 3 runs (at most 112 atoms): from 23 s (1 face) to 2.9 min (11 faces) on 16 vCPUs, summing to 3.9 min.", "r²SCAN relaxation in a fixed cell, 4 runs (24 atoms, cell with vacuum): from 16 s (25 k-points, 4 steps) to 47 s (25 k-points, 8 steps) on 16 vCPUs (AMD EPYC), summing to 2.3 min.", "r²SCAN single point, 4 runs (24 atoms, cell with vacuum): from 17 s (64 k-points) to 47 s (88 k-points) on 16 vCPUs (AMD EPYC), summing to 2.4 min.", "r²SCAN single point, 3 runs (8 atoms): from 18 s (832 k-points) to 77 s (1,088 k-points) on 4 vCPUs (AMD EPYC), summing to 2.5 min.", "Together these used 2.5 vCPU-hours.", "These runs were for 4 cuts of its faces together."]}}